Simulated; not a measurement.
{"formula": "Ca2PdPt2", "space_group": "Immm", "property": "optical response and colour of a metal", "method": {"name": "r²SCAN", "program": "dft", "known_error": "In our tests on 21 metals, its reflectance near 633 nm missed the measured one by 4 percentage points in the median, but by 19 to 28 in copper, TiN and AuAl₂, and in an earlier test by 38 in VN."}, "notes": ["The spectrum is that of independent particles, without local fields or spin–orbit coupling. The free electrons' damping isn't calculated, but taken as 0.1 eV. The transitions between bands are smeared by 0.1 eV, and their lifetimes, which would smooth peaks and dips, are left out.", "A reflectance is a flat surface's at normal incidence, and the colour is that of its mirror reflection in daylight. They and ε are means over polarisations. The film is free-standing and has that mean ε, and the sunlight is AM1.5G. The sphere is far smaller than the wavelength, and a value for a range is a mean over photon energy. The dip is the lowest clear local minimum from 390 to 750 nm, and its place is only rough.", "The lowest plasmon is taken as the first energy at which ε₁ rises through zero with an ε₂ under 2, or under 5 if that zero is sharp. The strongest peak of energy loss can lie far higher. Over 8 eV ε₁ often grazes zero, so the plasmon can be many eV wide, and another zero could have counted. Its energy hasn't been tested against measurement."], "values": {"unscreened_plasma_energy_of_free_electrons_eV": 3.69, "least_unscreened_plasma_energy_over_polarisations_eV": 2.82, "polarisation_of_plasmon_and_onset": "along a", "lowest_plasmon_eV": 9.24, "interband_onset_eV": null, "reflectance_percent": {"450 nm": 45, "550 nm": 42, "633 nm": 48, "650 nm": 48}, "permittivity_at_633_nm": {"ε1": -1.0, "ε2": 9.6}, "dip_in_reflectance": {"wavelength_nm": 510, "reflectance_percent": 41}, "interband_ε2": {"0.5 eV": 60, "0.75 eV": 33, "1 eV": 27, "1.25 eV": 17, "1.5 eV": 13, "2 eV": 9.1, "3 eV": 11, "5 eV": 6.7}, "plasmonic_quality_−ε1/ε2_at_633_nm": 0.1, "colour_CIELAB": {"L*": 72, "a*": 5, "b*": -1, "C*": 5}, "sunlight_absorbed_by_an_opaque_piece_percent": 48, "daylight_through_a_10_nm_film_percent": 42, "width_of_hyperbolic_range_eV": 0.0, "absorption_of_a_small_sphere_in_water_um2_per_um3": {"400 to 700 nm": 17, "700 to 1350 nm": 5.8}, "mean_interband_ε2_from_800_to_2500_nm": 27}, "structure": {"cell": {"a": 4.529, "b": 5.43, "c": 8.485}, "sites": [["Ca", "4i", 0, 0, 0.3029], ["Pd", "2b", 0, 0.5, 0.5], ["Pt", "4g", 0, 0.2588, 0]], "relaxed_in": "r²SCAN", "starting_structure": "a calculated one from the Alexandria database"}, "ground_state": {"method": "r²SCAN", "program": "dft", "energy_above_hull_meV_per_atom": 3, "magnetic_order": "none"}, "notes_on_the_results": {"notes": ["The free electrons' plasma energy is 3.69 eV (4.1 along a, 4.0 along b and 2.8 along c). The plasmon is given for light polarised along a, where the crystal conducts best. That polarisation's ε₁ first rises through zero at 2.21 eV, but with an ε₂ of 11 that is too damped to count as a plasmon. The lowest zero that is sharp, or has little loss, is the plasmon at 9.24 eV. By axis, the lowest plasmons are: none under 8 eV (a zero at 2.21 eV is too damped) along a, 7.93 eV (a zero at 2.55 eV is too damped) along b and none under 8 eV (a zero at 0.90 eV is too damped) along c.", "Up to 8 eV, the mean ε₂ of the transitions between bands has local peaks of 12 at 2.6 eV and 7.6 at 4.8 eV. For light polarised along a, the ε₂ of the transitions between bands is already over 1 at 0.3 eV, the lowest energy that is looked at, so no onset is given. A clear window, in which it stays under 1 just above the plasmon, is looked for only where the plasmon lies under 5 eV.", "At 633 nm, by axis, ε is −3.8 + 11i along a, −8.4 + 14i along b and 9.2 + 4.5i along c. Depending on the polarisation, it reflects 52% along a, 63% along b and 29% along c, a contrast of 34 points.", "The absorption of a small sphere of it in water has no strong, clear peak between 0.5 and 5 eV, but rises to 89 μm² per μm³ by 5 eV. The sphere's plasmon needs ε₁ near −3.5 and a small ε₂.", "From 2.57 eV to 5.19 eV, ε₁ is negative for one polarisation and positive for another, and that is the widest of several such stretches. But to count as hyperbolic it has to be larger in size than ε₂ in both, and no such range is 0.05 eV wide. Within that stretch it comes nearest at 4.52 eV, where ε is −1.0 + 4.9i along a, −4.3 + 5.2i along b and 6.6 + 7.4i along c."]}, "run_times": {"this_property": ["r²SCAN single point with independent-particle optics (5 atoms, 576 k-points, 288-point k-mesh for the optics, 94 bands, k·p interpolation between the k-points): 68 s on 4 vCPUs (AMD EPYC)."]}}